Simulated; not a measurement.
{"material": "amorphous SiO₂/largely crystalline HfO₂ with an oxide layer of 50% Pb and 50% Sr", "family": "dipole layers between amorphous silica and largely crystalline hafnia", "design": {"dopant": "Sr", "codopant": "Pb", "share": 50}, "added_cations_1e14_per_cm2": {"Pb": 3.63, "Sr": 3.63}, "method": "Learned potentials made this structure. NEP89 quenched the two films, and PET-MAD relaxed them, and then, with every mass set to 25 u, melted the middle of the stack at 5000 K, held it at 3200 K for 4.5 ps, cooled it to 1400 K in 9 ps and then to 100 K, and relaxed it. r²SCAN at 500 eV (PAW, Γ point, dipole correction) then relaxed it for up to 12 steps, towards 0.12 eV/Å. Atoms tagged 0 stayed where the potentials put them, and those tagged 2 moved as one body. The undoped stacks' and crystalline oxides' values were calculated beforehand in the DFT code, with the same PAW files. A threshold shift is the vacuum step of a blank, which is the same stack with a layer of HfO₂, less this stack's.", "check_against_measurements": "This method missed its check: for six elements, differences between mean shifts were 0.32 V off, where 0.25 was allowed and predicting no change gives 0.44. That supports a large change's direction, and not its size. The other quantities are unchecked. No measured shift was compared for Pb. Measured with Sr alone, in other stacks: the most negative of five caps of unknown dose (Kirsch et al., Applied Physics Letters, 2008), whose shifts were 0.25 to 0.6 V in size (Sivasubramani et al., VLSI Symposium 2007).", "limits": "There is no silicon channel, gate metal or fixed charge, and the layer was put at the interface by hand. The potentials have no explicit long-range electrostatics. PET-MAD's energies favour large dipoles more than r²SCAN's do, so it probably exaggerates differences between layers. The slab's free faces can set its gap. The melt's height is fixed by an assumed volume for each oxide, which the added thickness mostly repeats.", "note": "This is one small glass. Its step scatters from glass to glass by 0.6 to 1.2 V, depending on the layer, so only the mean of many is a prediction. A state's shares are as the DFT code divides it among the atoms, and another division would give other shares.", "zero_of_the_shifts": "The blank only adds HfO₂ to HfO₂, which should shift nothing, yet its vacuum step lies 0.26 ± 0.05 V from that of the stack with no layer, for an unknown cause. So the zero of these shifts is unsure by about that much, and those from the blank were mostly more negative than the measured ones.", "threshold_shift_of_all_cells_V": {"mean": -1.064, "standard_error": 0.081, "cells": 126, "mean_from_the_stack_with_no_layer": -0.791}, "r2SCAN": {"vacuum_step_hafnia_less_silica_eV": 0.577, "slab_gap_eV": 3.241, "highest_filled_state_shares": {"O": 0.76, "Si": 0.01, "Hf": 0.02, "Sr": 0.02, "Pb": 0.19}, "lowest_empty_state_shares": {"O": 0.35, "Si": 0.01, "Hf": 0.02, "Sr": 0.02, "Pb": 0.59}, "threshold_shift_V": -2.165, "largest_force_left_eV_per_angstrom": 0.061, "dopants": {"Pb": {"effective_coordination_number": 3.14, "oxygen_bond_angstrom": 2.311, "share_of_its_oxygens_on_Si": 0.75, "share_of_its_oxygens_on_Hf": 0.33}, "Sr": {"effective_coordination_number": 4.54, "oxygen_bond_angstrom": 2.494, "share_of_its_oxygens_on_Si": 0.45, "share_of_its_oxygens_on_Hf": 0.6}}, "Si_O_Si_bridges": 43, "oxygens_on_one_Si": 10, "O_O_bonds": 0}, "structure_from_the_learned_potentials": {"cell_angstrom": [10.5, 10.5, 29.0], "elements": "O Si O O Si O O O O O O O Si Si O O Si Si O O Si O O O O O O Si Si O Si Si O Si Si Si O Si O O O Si Si O O O O O Si Si O O Si Si O O O O O O Si O O O O Si O O O O Si O O O O Hf O O Hf O O O O O O O Hf O O O O O O Hf O O O O Hf O O O Hf Hf O O Hf Hf O O O O O O O O Hf O Hf O Hf Hf O Hf O Hf O Hf O Hf Hf O Hf O O Hf O Hf Hf O O Hf O Hf Sr O O Pb O Sr Pb O O O Pb Sr O Pb O Sr", "tags": "1110101000100111000001001001111110110001010111110001001000010100101100101222221122111122212121221122121111222111111212221222212121112121222112111111111111111111", "positions_angstrom": [[1.904, 5.417, 9.753], [4.198, 5.726, 11.831], [8.318, 2.955, 11.79], [10.174, 3.996, 5.216], [7.106, 9.744, 12.84], [6.128, 1.006, 5.694], [2.776, 3.019, 10.188], [4.032, 7.667, 8.318], [0.287, 7.834, 7.532], [8.171, 8.088, 7.882], [3.222, 0.648, 11.432], [9.475, 1.37, 5.607], [5.433, 10.312, 6.588], [3.161, 4.425, 9.52], [10.013, 8.76, 9.85], [7.513, 8.26, 12.218], [9.619, 8.668, 8.282], [2.504, 10.096, 6.85], [2.319, 4.42, 5.595], [2.261, 8.677, 6.048], [0.765, 8.012, 5.988], [6.985, 7.012, 9.962], [1.303, 0.606, 6.477], [10.314, 9.224, 5.377], [7.685, 5.521, 12.027], [5.412, 8.695, 6.271], [7.575, 3.194, 5.518], [0.67, 5.048, 10.737], [4.699, 0.191, 11.046], [4.372, 5.2, 10.295], [6.947, 6.882, 11.574], [8.729, 1.485, 11.206], [10.232, 4.078, 9.776], [4.936, 7.294, 7.013], [5.191, 4.035, 14.102], [7.978, 4.122, 12.85], [6.409, 2.52, 7.82], [6.594, 1.3, 8.882], [6.242, 6.45, 7.46], [10.3, 1.307, 11.157], [8.523, 5.543, 8.44], [0.54, 8.024, 10.925], [10.264, 0.127, 6.261], [8.015, 1.316, 9.678], [9.004, 4.522, 14.022], [2.871, 6.459, 12.312], [6.658, 3.584, 13.648], [5.415, 6.772, 12.102], [9.132, 2.937, 5.925], [0.816, 5.0, 5.848], [6.099, 10.469, 8.071], [2.046, 8.146, 10.244], [6.217, 2.586, 6.195], [9.75, 4.507, 8.314], [0.892, 4.314, 12.122], [9.269, 3.171, 7.529], [0.504, 5.069, 7.446], [4.152, 6.164, 6.137], [0.719, 6.55, 5.284], [4.47, 9.259, 10.244], [3.755, 4.588, 6.367], [4.34, 4.355, 12.726], [2.544, 9.824, 8.442], [3.454, 4.271, 7.931], [0.627, 8.586, 12.424], [7.463, 6.754, 8.453], [5.493, 1.274, 10.116], [7.392, 9.62, 14.422], [3.888, 0.28, 6.447], [4.923, 3.544, 5.869], [3.283, 8.649, 9.354], [9.679, 10.195, 7.724], [8.935, 8.853, 17.917], [2.586, 2.474, 21.764], [10.361, 2.466, 21.958], [3.991, 7.715, 22.254], [2.619, 0.717, 23.715], [7.87, 0.718, 23.715], [10.274, 4.147, 18.61], [1.347, 10.327, 18.385], [10.354, 5.962, 21.963], [7.864, 4.216, 23.729], [10.457, 6.498, 10.978], [6.033, 0.914, 16.204], [5.609, 10.211, 12.346], [6.327, 8.175, 16.881], [9.238, 4.213, 22.254], [2.615, 4.214, 23.724], [0.18, 0.711, 23.773], [3.341, 7.697, 15.2], [2.578, 5.96, 21.767], [3.663, 6.25, 17.894], [7.828, 5.96, 21.768], [7.854, 6.111, 19.682], [7.837, 2.476, 21.768], [10.361, 9.46, 21.955], [3.895, 2.502, 17.921], [3.793, 7.628, 20.132], [1.328, 2.465, 23.346], [7.867, 7.713, 23.719], [1.362, 7.74, 19.141], [5.426, 7.72, 23.784], [5.241, 7.461, 18.425], [2.745, 9.081, 16.454], [9.241, 0.548, 19.964], [8.878, 4.339, 20.127], [3.991, 4.217, 22.253], [6.579, 2.468, 23.351], [5.107, 9.465, 21.962], [6.61, 7.877, 19.832], [1.266, 4.311, 19.962], [9.017, 2.669, 17.998], [9.161, 7.625, 20.171], [3.793, 4.257, 20.109], [9.026, 5.828, 18.027], [0.176, 7.714, 23.779], [4.268, 1.604, 16.241], [5.43, 0.717, 23.776], [9.242, 7.711, 22.251], [5.424, 4.216, 23.783], [8.044, 9.344, 19.664], [3.996, 0.718, 22.25], [2.615, 7.713, 23.721], [6.574, 5.966, 23.354], [5.112, 2.469, 21.961], [10.104, 0.925, 18.103], [5.104, 5.968, 21.968], [2.587, 9.413, 19.631], [2.585, 9.464, 21.766], [2.414, 5.98, 19.516], [10.342, 7.396, 17.52], [9.2, 0.353, 16.382], [1.327, 9.461, 23.346], [5.258, 5.252, 15.139], [7.837, 9.464, 21.767], [2.7, 2.64, 19.562], [0.173, 4.212, 23.78], [9.248, 0.713, 22.249], [6.577, 9.465, 23.348], [3.473, 0.765, 20.136], [0.893, 8.612, 16.281], [1.323, 5.96, 23.35], [6.345, 5.702, 18.444], [7.32, 9.964, 16.582], [9.93, 9.41, 14.468], [4.284, 2.853, 14.725], [6.957, 0.063, 18.528], [3.104, 8.536, 13.015], [3.907, 9.162, 18.075], [7.035, 2.416, 19.365], [2.402, 2.574, 12.502], [2.989, 0.267, 15.54], [9.509, 7.079, 15.627], [8.145, 0.319, 12.21], [0.215, 5.86, 14.011], [7.415, 5.951, 16.082], [1.021, 2.437, 18.317], [3.084, 5.538, 15.907], [1.036, 5.597, 17.726], [1.273, 1.308, 9.491]]}, "structure_after_r2SCAN": {"cell_angstrom": [10.5, 10.5, 29.0], "elements": "O Si O O Si O O O O O O O Si Si O O Si Si O O Si O O O O O O Si Si O Si Si O Si Si Si O Si O O O Si Si O O O O O Si Si O O Si Si O O O O O O Si O O O O Si O O O O Si O O O O Hf O O Hf O O O O O O O Hf O O O O O O Hf O O O O Hf O O O Hf Hf O O Hf Hf O O O O O O O O Hf O Hf O Hf Hf O Hf O Hf O Hf O Hf Hf O Hf O O Hf O Hf Hf O O Hf O Hf Sr O O Pb O Sr Pb O O O Pb Sr O Pb O Sr", "tags": "1110101000100111000001001001111110110001010111110001001000010100101100101222221122111122212121221122121111222111111212221222212121112121222112111111111111111111", "positions_angstrom": [[1.864, 5.434, 9.729], [4.142, 5.782, 11.79], [8.14, 2.972, 11.794], [10.174, 3.996, 5.216], [7.012, 9.768, 12.753], [6.128, 1.006, 5.694], [2.734, 3.045, 10.172], [4.032, 7.667, 8.318], [0.287, 7.834, 7.532], [8.171, 8.088, 7.882], [3.142, 0.663, 11.334], [9.475, 1.37, 5.607], [5.433, 10.312, 6.588], [3.126, 4.445, 9.509], [10.012, 8.793, 9.842], [7.459, 8.316, 12.104], [9.619, 8.668, 8.282], [2.504, 10.096, 6.85], [2.319, 4.42, 5.595], [2.261, 8.677, 6.048], [0.765, 8.012, 5.988], [6.965, 6.956, 9.955], [1.303, 0.606, 6.477], [10.314, 9.224, 5.377], [7.763, 5.593, 12.104], [5.412, 8.695, 6.271], [7.575, 3.194, 5.518], [0.648, 5.074, 10.737], [4.634, 0.229, 10.987], [4.319, 5.276, 10.245], [6.941, 6.881, 11.566], [8.668, 1.535, 11.221], [10.204, 4.099, 9.788], [4.936, 7.294, 7.013], [5.0, 4.117, 14.026], [7.909, 4.136, 12.893], [6.409, 2.52, 7.82], [6.594, 1.3, 8.882], [6.242, 6.45, 7.46], [10.245, 1.42, 11.218], [8.523, 5.543, 8.44], [0.541, 8.045, 10.907], [10.264, 0.127, 6.261], [8.003, 1.324, 9.681], [8.965, 4.383, 14.067], [2.86, 6.559, 12.298], [6.528, 3.759, 13.681], [5.427, 6.726, 12.106], [9.132, 2.937, 5.925], [0.816, 5.0, 5.848], [6.099, 10.469, 8.071], [2.032, 8.129, 10.203], [6.217, 2.586, 6.195], [9.75, 4.507, 8.314], [0.888, 4.361, 12.123], [9.269, 3.171, 7.529], [0.504, 5.069, 7.446], [4.152, 6.164, 6.137], [0.719, 6.55, 5.284], [4.467, 9.278, 10.211], [3.755, 4.588, 6.367], [4.217, 4.357, 12.607], [2.544, 9.824, 8.442], [3.454, 4.271, 7.931], [0.618, 8.677, 12.369], [7.463, 6.754, 8.453], [5.458, 1.304, 10.076], [7.24, 9.584, 14.322], [3.888, 0.28, 6.447], [4.923, 3.544, 5.869], [3.277, 8.646, 9.348], [9.679, 10.195, 7.724], [8.802, 8.947, 17.783], [2.304, 2.414, 21.59], [10.079, 2.405, 21.785], [3.709, 7.655, 22.08], [2.337, 0.657, 23.541], [7.588, 0.657, 23.542], [10.009, 4.064, 18.445], [1.168, 10.184, 18.03], [10.072, 5.902, 21.789], [7.582, 4.156, 23.556], [10.436, 6.532, 10.952], [5.681, 0.731, 16.011], [5.535, 10.281, 12.292], [6.17, 8.106, 16.756], [8.955, 4.152, 22.081], [2.332, 4.154, 23.551], [-0.102, 0.65, 23.6], [3.193, 7.896, 15.197], [2.296, 5.9, 21.593], [3.406, 6.175, 17.725], [7.546, 5.9, 21.595], [7.575, 6.052, 19.519], [7.555, 2.416, 21.595], [10.079, 9.4, 21.782], [3.684, 2.419, 17.799], [3.521, 7.58, 19.949], [1.046, 2.405, 23.173], [7.585, 7.653, 23.546], [1.09, 7.689, 18.986], [5.144, 7.66, 23.61], [4.98, 7.412, 18.231], [2.343, 9.264, 16.41], [9.022, 0.472, 19.821], [8.599, 4.269, 19.94], [3.708, 4.156, 22.08], [6.297, 2.408, 23.177], [4.825, 9.404, 21.789], [6.338, 7.835, 19.637], [0.991, 4.238, 19.79], [8.757, 2.576, 17.828], [8.882, 7.569, 19.975], [3.516, 4.21, 19.929], [8.763, 5.785, 17.872], [-0.106, 7.653, 23.605], [4.001, 1.595, 16.085], [5.148, 0.656, 23.603], [8.96, 7.651, 22.078], [5.141, 4.156, 23.609], [7.781, 9.301, 19.51], [3.714, 0.658, 22.077], [2.333, 7.653, 23.548], [6.292, 5.905, 23.181], [4.83, 2.409, 21.788], [9.822, 0.826, 17.934], [4.822, 5.908, 21.794], [2.349, 9.319, 19.476], [2.303, 9.403, 21.592], [2.151, 5.894, 19.338], [10.079, 7.356, 17.411], [8.969, 0.348, 16.17], [1.045, 9.4, 23.173], [4.948, 5.371, 15.01], [7.555, 9.403, 21.593], [2.437, 2.574, 19.408], [-0.109, 4.152, 23.607], [8.965, 0.652, 22.075], [6.295, 9.405, 23.175], [3.158, 0.687, 19.956], [0.663, 8.371, 16.025], [1.041, 5.9, 23.177], [6.071, 5.629, 18.286], [7.097, 9.905, 16.43], [9.758, 9.489, 14.318], [4.145, 2.892, 14.624], [6.744, 0.055, 18.356], [3.067, 8.635, 13.054], [3.664, 9.122, 17.906], [6.755, 2.396, 19.213], [2.287, 2.609, 12.519], [2.58, 0.4, 15.379], [9.131, 7.076, 15.512], [8.1, 0.337, 12.194], [-0.082, 6.023, 13.98], [7.16, 5.834, 15.97], [0.752, 2.31, 18.207], [2.783, 5.739, 15.683], [0.764, 5.538, 17.573], [1.28, 1.252, 9.587]]}, "run_times": ["melt and quench of 2 cells with the learned potential PET-MAD, 64 runs (160 atoms): 3,573 to 6,079 s each on 4 vCPUs (AMD EPYC, Intel Xeon).", "r²SCAN relaxation, 128 runs (160 atoms): 104 to 586 s each on 16 vCPUs (AMD EPYC, Intel Xeon).", "HSE06 single point, 4 runs (160 atoms): 405 to 635 s each on 16 vCPUs (AMD EPYC)."]}